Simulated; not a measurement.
{"formula": "Mn7Sn(PO4)12", "space_group": "P1", "property": "band gap", "method": {"name": "HSE06, without phonons or spin–orbit coupling", "program": "dft", "known_error": "In our tests on 44 magnetic insulators of 3d metals, HSE06 missed the measured gap, mostly an edge of absorption, by 0.7 eV on average, and was usually too wide."}, "notes": ["The least direct gap is taken within one spin.", "HSE06 can hold up moments and open a false gap in a compound that is really a metal, as many with one d electron or a mixed valence are.", "HSE06 with spin–orbit coupling isn't set up here for magnets.", "Spin–orbit coupling, which is left out, may change this gap.", "Coordinates of k are in the reciprocal axes of the conventional cell.", "The remaining notes are on the crystal's structure and ground state.", "r²SCAN+U can choose the wrong magnetic order, or give one to a crystal that really has none."], "caution": "The crystal's structure or ground state is in some doubt; see the notes after the results.", "values": {"band_gap_eV": 0.42, "gap_type": "indirect, but nearly direct", "valence_top_at": "zone-boundary point k = (0.5, 0, 0.5)", "conduction_bottom_at": "zone-boundary point k = (0.5, 0, 0)", "least_direct_gap_eV": 0.44, "least_direct_gap_at": "zone-boundary point k = (0.5, 0, 0.5)", "band_gap_with_spin_orbit_eV": null, "sizes_of_the_largest_moments_within_atomic_spheres_μB": {"Mn": 2.65, "O": 0.36}}, "structure": {"cell": {"a": 8.125, "b": 8.394, "c": 11.494, "alpha": 89.69, "beta": 88.9, "gamma": 90.14}, "sites": [["Mn", "1a", 0, 0, 0], ["Mn", "1a", 0.0031, 0.4996, 0.7359], ["Mn", "1a", 0.4957, 0.5041, 0.9978], ["Mn", "1a", 0.4979, 0.9449, 0.2305], ["Mn", "1a", 0.501, 0.4427, 0.5006], ["Mn", "1a", 0.5044, 1.0001, 0.7328], ["Mn", "1a", 0.9988, 0.9413, 0.5015], ["Sn", "1a", 0.0001, 0.4434, 0.2406], ["P", "1a", 0.1369, 0.8561, 0.7634], ["P", "1a", 0.1489, 0.5937, 0.4778], ["P", "1a", 0.2183, 0.7283, 0.1049], ["P", "1a", 0.2922, 0.2194, 0.1249], ["P", "1a", 0.3567, 0.3522, 0.7658], ["P", "1a", 0.3587, 0.087, 0.471], ["P", "1a", 0.6295, 0.5886, 0.2602], ["P", "1a", 0.6459, 0.852, 0.9686], ["P", "1a", 0.7169, 0.7197, 0.6084], ["P", "1a", 0.7887, 0.2238, 0.6234], ["P", "1a", 0.8568, 0.3539, 0.9699], ["P", "1a", 0.8571, 0.0778, 0.2683], ["O", "1a", 0.0185, 0.5063, 0.4085], ["O", "1a", 0.031, 0.912, 0.6625], ["O", "1a", 0.0621, 0.7998, 0.0548], ["O", "1a", 0.0828, 0.6905, 0.8051], ["O", "1a", 0.1201, 0.9737, 0.8633], ["O", "1a", 0.1282, 0.5555, 0.6066], ["O", "1a", 0.1426, 0.7762, 0.4631], ["O", "1a", 0.1739, 0.6057, 0.1979], ["O", "1a", 0.1762, 0.093, 0.509], ["O", "1a", 0.1795, 0.393, 0.803], ["O", "1a", 0.1895, 0.2808, 0.2271], ["O", "1a", 0.199, 0.094, 0.0522], ["O", "1a", 0.3052, 0.8648, 0.169], ["O", "1a", 0.32, 0.5423, 0.435], ["O", "1a", 0.3246, 0.6589, 0.0052], ["O", "1a", 0.3216, 0.8542, 0.7253], ["O", "1a", 0.3336, 0.349, 0.0346], ["O", "1a", 0.3742, 0.1711, 0.7849], ["O", "1a", 0.3738, 0.9786, 0.3659], ["O", "1a", 0.3898, 0.3908, 0.6384], ["O", "1a", 0.4219, 0.2519, 0.4355], ["O", "1a", 0.4511, 0.1444, 0.1681], ["O", "1a", 0.4638, 0.0258, 0.5723], ["O", "1a", 0.476, 0.4509, 0.8396], ["O", "1a", 0.5251, 0.5268, 0.1591], ["O", "1a", 0.5261, 0.9467, 0.8925], ["O", "1a", 0.5652, 0.6417, 0.5563], ["O", "1a", 0.5539, 0.747, 0.2979], ["O", "1a", 0.6181, 0.4716, 0.3618], ["O", "1a", 0.6145, 0.8886, 0.0963], ["O", "1a", 0.6366, 0.6699, 0.9513], ["O", "1a", 0.6586, 0.8407, 0.6997], ["O", "1a", 0.6731, 0.352, 0.0089], ["O", "1a", 0.6807, 0.0265, 0.3024], ["O", "1a", 0.6847, 0.1442, 0.7222], ["O", "1a", 0.6903, 0.3468, 0.5567], ["O", "1a", 0.8104, 0.6032, 0.2233], ["O", "1a", 0.8197, 0.5978, 0.6722], ["O", "1a", 0.8178, 0.7976, 0.5076], ["O", "1a", 0.8228, 0.8972, 0.9326], ["O", "1a", 0.8417, 0.0995, 0.5328], ["O", "1a", 0.8642, 0.2557, 0.2959], ["O", "1a", 0.8718, 0.4664, 0.866], ["O", "1a", 0.8936, 0.0505, 0.1399], ["O", "1a", 0.9111, 0.1871, 0.9328], ["O", "1a", 0.9412, 0.3007, 0.6742], ["O", "1a", 0.9643, 0.4108, 0.0683], ["O", "1a", 0.9774, 0.9789, 0.3412]], "relaxed_in": "r²SCAN+U (U = 1.7 eV on Mn)", "starting_structure": "a calculated one from the Alexandria database"}, "ground_state": {"method": "r²SCAN+U", "program": "dft", "energy_above_hull_meV_per_atom": 87, "band_gap_eV": 0.0, "magnetic_order": "ferrimagnetic", "kind_of_order_is_decided_in_this_method": false}, "notes_on_the_results": {"notes": ["At their nearest, the two edges' k-points lie 0.27 Å⁻¹ apart.", "Both edges belong to the majority spin.", "The remaining notes are on the crystal's structure and ground state.", "The magnetic order is undecided, since the lowest states are too close to rank with confidence.", "The ground state's Fermi level lies about 0.2 eV below a gap of about 1.7 eV, with 4 holes between them for every 68 atoms.", "The crystal comes out as a metal with its U, which suits insulators: a U favours moments, and an order of charges or orbitals that would open a gap can be missed."]}, "run_times": {"this_property": ["HSE06 single point with band energies, 3 runs (68 atoms, 12 k-points, spin-polarised): from 5.5 min (bands at 7 k-points) to 6.6 min (bands at 10 k-points) on 32 vCPUs, summing to 18 min.", "PBEsol+U single point, 6 runs (68 atoms, 4 k-points, spin-polarised): 26 to 83 s each on 4 vCPUs, summing to 4.5 min.", "PBEsol+U search for the lowest filling of the orbitals (68 atoms, 4 k-points, spin-polarised, light settings): 7.2 min on 4 vCPUs (Intel Xeon).", "Together these used 11 vCPU-hours."]}}